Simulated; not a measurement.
{"formula": "Cs2PtI6", "space_group": "Fm-3m", "property": "phonon spectrum", "method": {"name": "harmonic phonons by finite displacements in r²SCAN+rVV10", "program": "The DFT code for the forces and phonopy 4.13 for the interpolation, with our own scripts for the force constants and sums", "known_error": "In our tests of r²SCAN on insulators without moments, the highest optical frequency at Γ, without any longitudinal shift, was typically 1.3% from the measured one (91 crystals) and the entropy at 298 K 1.2% (62), with nine in ten within about 6 and 4%, but one soft polar mode was 30% too low."}, "notes": ["The force constants are from frozen waves at 3 distinct wavevectors, on a superlattice that is at least 16 Å across.", "The LO–TO splitting is from Born charges and ε∞ found by perturbation theory with r²SCAN.", "The optical frequencies at Γ are without the shift of the longitudinal modes.", "The sums over the modes are given whether or not the crystal survives to each temperature, and leave out anharmonicity and thermal expansion.", "An instability between the calculated wavevectors could be missed, as could a weak one to a uniform strain.", "The Debye temperature is that of a Debye spectrum with the same mean frequency, and can lie far from the usual one, which rests on the sound waves.", "The dispersion's lines are in the reciprocal axes of the conventional cell, and run from Γ up to the wave that doubles the primitive cell. A point with * is interpolated, which is least sure for the lowest branches, and can make a real mode imaginary. At ζ = 0 the longitudinal modes have their shift for that direction.", "The values leave out spin–orbit coupling."], "caution": "The crystal's structure or ground state is in some doubt; see the notes after the results.", "structure": {"cell": {"a": 11.329}, "sites": [["Cs", "8c", 0.25, 0.25, 0.25], ["Pt", "4a", 0, 0, 0], ["I", "24e", 0.2378, 0, 0]], "relaxed_in": "r²SCAN+rVV10", "starting_structure": "a measured one from the Crystallography Open Database"}, "values": {"has_imaginary_modes": false, "highest_frequency_cm-1": 179, "optical_frequencies_at_gamma_cm-1": [29, 29, 29, 44, 44, 44, 53, 53, 53, 66, 66, 66, 85, 85, 85, 92, 92, 92, 128, 128, 151, 177, 177, 177], "highest_longitudinal_frequency_at_gamma_cm-1": 179, "frequencies_at_zone_boundary_cm-1": {"L": [21, 21, 31, 31, 36, 43, 50, 50, 52, 52, 54, 57, 62, 70, 70, 78, 81, 81, 89, 89, 97, 129, 129, 148, 170, 170, 179], "X": [30, 31, 31, 34, 34, 41, 50, 50, 50, 55, 55, 61, 65, 70, 70, 76, 76, 81, 91, 91, 92, 128, 130, 147, 168, 173, 173]}, "dispersion_cm-1": {"(ζ, 0, 0)": {"ζ = 0": [0, 0, 0, 29, 29, 29, 44, 44, 44, 53, 53, 62, 66, 66, 66, 85, 85, 85, 92, 92, 93, 128, 128, 151, 177, 177, 179], "ζ = 1/2*": [19, 19, 28, 30, 34, 34, 47, 47, 47, 54, 54, 61, 66, 67, 67, 81, 81, 83, 92, 92, 92, 128, 129, 149, 174, 175, 175], "ζ = 1": [30, 31, 31, 34, 34, 41, 50, 50, 50, 55, 55, 61, 65, 70, 70, 76, 76, 81, 91, 91, 92, 128, 130, 147, 168, 173, 173]}, "(ζ, ζ, 0)": {"ζ = 0": [0, 0, 0, 29, 29, 29, 44, 44, 44, 53, 53, 62, 66, 66, 66, 85, 85, 85, 92, 92, 93, 128, 128, 151, 177, 177, 179], "ζ = 1/2*": [19, 27, 32, 34, 36, 36, 46, 51, 53, 54, 54, 55, 65, 66, 71, 79, 80, 81, 89, 92, 94, 128, 129, 148, 170, 173, 176], "ζ = 1": [30, 31, 31, 34, 34, 41, 50, 50, 50, 55, 55, 61, 65, 70, 70, 76, 76, 81, 91, 91, 92, 128, 130, 147, 168, 173, 173]}, "(ζ, ζ, ζ)": {"ζ = 0": [0, 0, 0, 29, 29, 29, 44, 44, 44, 53, 53, 62, 66, 66, 66, 85, 85, 85, 92, 92, 93, 128, 128, 151, 177, 177, 179], "ζ = 1/4*": [13, 13, 28, 31, 31, 33, 46, 46, 49, 53, 53, 60, 64, 67, 67, 82, 83, 83, 91, 91, 95, 128, 128, 149, 174, 174, 179], "ζ = 1/2": [21, 21, 31, 31, 36, 43, 50, 50, 52, 52, 54, 57, 62, 70, 70, 78, 81, 81, 89, 89, 97, 129, 129, 148, 170, 170, 179]}}, "density_of_states": {"bin_width_cm-1": 10, "percent_of_modes": [0, 2, 5, 14, 6, 16, 10, 7, 8, 9, 0, 0, 7, 0, 4, 0, 1, 10]}, "mean_frequency_cm-1": 79, "mean_frequency_by_element_cm-1": {"Cs": 52, "Pt": 131, "I": 80}, "debye_temperature_of_the_mean_frequency_K": 152, "widest_gap_cm-1": 30, "branch_groups": [{"branches": 21, "range_cm-1": [0, 97], "kinetic_energy_percent": {"I": 66, "Cs": 29}}, {"branches": 2, "range_cm-1": [127, 130], "kinetic_energy_percent": {"I": 100}}, {"branches": 1, "range_cm-1": [147, 151], "kinetic_energy_percent": {"I": 100}}, {"branches": 3, "range_cm-1": [168, 179], "kinetic_energy_percent": {"Pt": 65, "I": 35}}], "zero_point_energy_meV_per_atom": 14.7, "vibrational_free_energy_meV_per_atom": {"50 K": 12, "100 K": 1, "200 K": -37, "298 K": -86, "600 K": -283, "1000 K": -605}, "vibrational_entropy_J_per_K_mol_atoms": {"50 K": 13.9, "100 K": 27.5, "200 K": 43.6, "298 K": 53.3, "600 K": 70.6, "1000 K": 83.3}, "isochoric_heat_capacity_J_per_K_mol_atoms": {"50 K": 16.6, "100 K": 21.9, "200 K": 24.1, "298 K": 24.5, "600 K": 24.8, "1000 K": 24.9}, "isochoric_specific_heat_at_298_K_J_per_g_K": 0.181, "mean_on_site_force_constant_N_per_m": {"Cs": 22, "Pt": 238, "I": 61}, "rms_displacement_along_one_axis_at_298_K_Å": {"Cs": 0.173, "Pt": 0.124, "I": 0.164}, "rms_displacement_along_one_axis_at_0_K_Å": {"Cs": 0.052, "Pt": 0.034, "I": 0.048}}, "measured": ["The measured highest infrared-active phonon that isn't an LO mode is 180 cm⁻¹, by far-infrared spectroscopy, on a powder (Raj et al., Dalton Transactions, 2025).", "A measured frequency includes anharmonicity, which a harmonic one leaves out, and a mode that the measurement doesn't see can lie higher."], "ground_state": {"method": "r²SCAN+rVV10", "program": "dft", "energy_above_hull_meV_per_atom": 0, "magnetic_order": "none"}, "notes_on_the_results": {"notes": ["The zone's boundary is listed only where a wave doubles the cell. The softest mode there has 67% of its kinetic energy on I, 17% on Pt and 16% on Cs, and moves the atoms mostly across the wavevector.", "The remaining notes are on the crystal's structure and ground state.", "Learned potentials relaxed some other structures of this formula and put them higher, and DFT didn't calculate them, so one may still be lower.", "In our tests on compounds of Rh, Ir, Pd, Pt or Au with oxygen or a halogen, so narrow a gap in r²SCAN+rVV10 was typically 45 to 65% narrower than HSE06's, which may itself be too wide."]}, "run_times": {"this_property": ["r²SCAN+rVV10 single point (9 atoms, 6×6×6 k-mesh): 19 s on 4 vCPUs (AMD EPYC).", "r²SCAN+rVV10 single point, 11 runs: from 21 s (9 atoms, 6×6×6 k-mesh) to 63 s (18 atoms, 108 k-points) on 16 vCPUs (AMD EPYC), summing to 7.4 min.", "r²SCAN DFPT permittivity and Born charges with their ground state (9 atoms, 5×5×5 k-mesh, further k-points of its own for the field's response): 26 s on 16 vCPUs (AMD EPYC).", "phonopy, phonon spectrum and thermal properties from given force constants (9 atoms): 2 s on 4 vCPUs (Intel Xeon).", "phonopy, phonon density of states from given force constants (9 atoms): 2 s on 4 vCPUs (Intel Xeon).", "phonopy, phonon dispersion from given force constants (9 atoms): 2 s on 4 vCPUs (Intel Xeon).", "Together these used 2.1 vCPU-hours."]}}